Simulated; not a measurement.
{"formula": "C10H14O3", "space_group": "P2_1", "property": "spin–orbit splittings at the band edges", "method": {"name": "r²SCAN with spin–orbit coupling", "program": "dft", "known_error": "In our tests on 11 semiconductors with no atom heavier than tellurium, r²SCAN's split-off energies were typically 5% under the measured ones (in Carrier and Wei, arXiv:cond-mat/0403409), while its gaps are usually too narrow, and its spin splittings have had only one test against measurement (Sakano et al., arXiv:1205.3005)."}, "notes": ["The bands, and so the gap, were made self-consistent with spin–orbit coupling, with no atom moved.", "Coordinates of k are in the reciprocal axes of the conventional cell.", "The remaining notes are on the crystal's structure and ground state.", "In a crystal of molecules, the gap in r²SCAN+rVV10 was typically 35 to 45% narrower than by G₀W₀ in our tests."], "structure": {"cell": {"a": 7.991, "b": 6.658, "c": 8.338, "beta": 103.17}, "sites": [["C", "2a", 0.0352, 0.002, 0.3385], ["C", "2a", 0.1017, 0.5, 0.9666], ["C", "2a", 0.0969, 0.4084, 0.7996], ["C", "2a", 0.2433, 0.4044, 0.097], ["C", "2a", 0.2645, 0.4952, 0.2683], ["C", "2a", 0.4145, 0.3934, 0.3861], ["C", "2a", 0.4094, 0.4185, 0.0406], ["C", "2a", 0.4172, 0.93, 0.6666], ["C", "2a", 0.4094, 0.4317, 0.8686], ["C", "2a", 0.4355, 0.9302, 0.848], ["H", "2a", 0.0231, 0.9768, 0.0034], ["H", "2a", -0.0288, 0.4364, 0.5431], ["H", "2a", -0.0134, 0.6637, 0.6568], ["H", "2a", 0.0772, 0.2458, 0.804], ["H", "2a", 0.1641, 0.977, 0.3186], ["H", "2a", 0.1228, 0.662, 0.9601], ["H", "2a", 0.1456, 0.4759, 0.311], ["H", "2a", 0.2101, 0.2452, 0.1059], ["H", "2a", 0.2889, 0.6568, 0.2627], ["H", "2a", 0.3243, 0.9512, 1.0201], ["H", "2a", 0.3205, 0.817, 0.614], ["H", "2a", 0.3902, 0.2316, 0.3844], ["H", "2a", 0.3613, 0.076, 0.6223], ["H", "2a", 0.4269, 0.4443, 0.5125], ["O", "2a", 0.2879, 0.949, 0.8947], ["O", "2a", 0.262, 0.434, 0.7539], ["O", "2a", 0.4567, 0.9459, 0.184]], "relaxed_in": "r²SCAN+rVV10", "starting_structure": "a measured one from the Crystallography Open Database"}, "values": {"r²SCAN_gap_without_the_coupling_eV": 3.72, "r²SCAN_gap_with_the_coupling_eV": 3.72, "valence_top_at": "zone-boundary point k = (0.5, 0, −0.5)", "conduction_bottom_at": "zone-boundary point k = (0.5, 0, −0.5)", "valence_spin_splitting_meV": 0, "valence_spin_splitting_coefficient_α_eV_Å": "under 0.05", "conduction_spin_splitting_meV": 0, "conduction_spin_splitting_coefficient_α_eV_Å": "under 0.05"}, "ground_state": {"method": "r²SCAN+rVV10", "program": "dft", "energy_above_hull_meV_per_atom": 125, "magnetic_order": "none"}, "notes_on_the_results": {"notes": ["Without the coupling, neither edge is a threefold level that lies clear of the other bands, so no split-off energy is given.", "Spins at the valence edge: the band's two branches lie within 1 meV of each other. Near the zone-boundary point k = (0.5, 0, −0.5) they have no splitting that is linear in k, or one with a coefficient under 0.05 eV Å.", "Spins at the conduction edge: the band's two branches lie within 1 meV of each other. Near the zone-boundary point k = (0.5, 0, −0.5) they have no splitting that is linear in k, or one with a coefficient under 0.05 eV Å.", "The remaining notes are on the crystal's structure and ground state.", "Its volume ends 9% smaller and its cell's b ends 7% shorter than in the measured structure from which it began. The calculation leaves out thermal and zero-point expansion."]}, "run_times": {"this_property": ["r²SCAN single point, 2 runs (54 atoms): 8 s (24 k-points) and 20 s (90 k-points) on 16 vCPUs (AMD EPYC).", "r²SCAN single point with band energies, 3 runs (54 atoms, 24 k-points): from 12 s (bands at 10 k-points) to 28 s (bands at 73 k-points) on 16 vCPUs (AMD EPYC), summing to 56 s.", "r²SCAN+SOC single point with band energies (54 atoms, 24 k-points, with a search for the band edges over many further k-points): 88 s on 16 vCPUs (AMD EPYC).", "Together these used 46 vCPU-minutes."]}}